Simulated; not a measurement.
{"material": "amorphous In₅₇Al₃₀Zr₁₃ oxide", "nominal_atomic_percent": {"Al": 11.7, "In": 22.22, "O": 61.01, "Zr": 5.07}, "how_its_cells_were_made": "The learned potential PET-MAD-S 1.6 cooled 6 melts of about 100 atoms (starting temperature 3400 to 3600 K) at 75 to 80 K/ps, with its pressure corrected to DFT's, to 45% of their starting temperature, and then to 300 K in a few ps. VASP, in r²SCAN+rVV10 without spin, then relaxed each glass's atoms and volume at 0 K. Springs kept the hot anions from pairing. So fast a quench leaves more disorder than a real glass has, and the composition may really crystallise or unmix.", "cell": "Number 3 of 6. One cell's values scatter about the glass's.", "atoms_in_the_cell": {"Al": 11, "In": 23, "O": 61, "Zr": 5}, "structure": {"method": "A learned potential's quench, last relaxed in r²SCAN+rVV10 by our DFT code.", "cubic_cell_side_angstrom": 10.938, "positions_angstrom": {"Al": [[8.37, 3.41, 10.34], [9.76, 10.62, 8.28], [7.43, 1.42, 1.75], [7.4, 1.1, 8.29], [2.73, 2.83, 4.54], [10.52, 2.32, 3.52], [8.19, 4.38, 7.52], [1.69, 2.42, 1.7], [4.81, 1.47, 10.64], [2.84, 6.07, 5.2], [6.37, 4.53, 1.3]], "In": [[9.47, 7.4, 8.63], [10.29, 8.83, 5.49], [5.48, 3.87, 5.44], [7.26, 9.4, 10.53], [0.65, 4.1, 10.2], [6.1, 6.74, 8.08], [3.67, 5.2, 10.87], [1.18, 8.05, 0.01], [10.76, 5.28, 5.37], [4.77, 8.32, 5.42], [5.6, 3.64, 8.91], [10.73, 2.15, 6.79], [9.1, 6.51, 1.06], [2.49, 3.74, 7.5], [4.14, 9.74, 9.26], [4.61, 0.97, 6.51], [1.81, 10.4, 2.6], [4.77, 0.56, 2.86], [8.08, 0.81, 5.23], [7.62, 7.02, 4.74], [1.6, 5.77, 2.34], [2.07, 6.95, 8.03], [1.67, 0.87, 9.32]], "O": [[3.76, 9.58, 2.49], [9.52, 6.9, 5.63], [5.08, 5.69, 1.46], [9.66, 4.57, 10.54], [0.5, 0.15, 7.4], [1.99, 4.17, 1.07], [6.46, 4.63, 7.13], [7.91, 5.13, 1.91], [0.38, 6.96, 9.3], [5.84, 0.83, 0.96], [6.08, 8.31, 3.75], [10.14, 1.46, 4.97], [2.94, 1.27, 2.18], [8.12, 5.96, 8.33], [8.68, 7.65, 2.89], [3.71, 6.91, 6.61], [6.8, 0.35, 3.34], [3.86, 10.17, 5.44], [9.0, 1.01, 7.33], [9.74, 4.09, 6.77], [6.25, 8.67, 1.27], [6.52, 7.75, 6.36], [1.91, 2.26, 5.99], [10.75, 10.86, 9.77], [8.16, 10.73, 9.26], [7.97, 2.96, 8.63], [4.21, 3.12, 10.53], [3.43, 0.34, 10.44], [0.3, 1.17, 2.31], [7.29, 2.78, 5.16], [3.79, 7.05, 3.96], [0.94, 2.72, 8.51], [1.28, 8.4, 6.58], [3.17, 0.07, 7.82], [1.4, 3.08, 3.4], [5.84, 8.67, 9.13], [8.42, 10.53, 1.31], [0.95, 9.98, 4.45], [2.26, 5.03, 9.25], [6.5, 3.02, 2.24], [4.39, 2.98, 7.25], [2.87, 7.03, 1.09], [10.0, 4.09, 3.8], [9.57, 9.08, 7.49], [4.31, 1.92, 4.55], [4.85, 5.63, 9.19], [5.83, 1.41, 9.17], [2.61, 8.42, 9.45], [0.87, 2.05, 0.11], [1.61, 5.37, 6.56], [8.82, 2.01, 2.82], [0.17, 6.64, 1.2], [6.57, 0.56, 6.76], [0.6, 9.76, 1.06], [6.71, 5.23, 4.35], [1.31, 6.26, 4.24], [3.51, 4.42, 4.87], [8.59, 1.92, 0.3], [6.82, 4.14, 10.61], [8.63, 9.76, 4.62], [8.72, 7.91, 10.53]], "Zr": [[7.64, 9.35, 2.81], [4.63, 7.71, 2.21], [10.17, 0.53, 0.65], [7.99, 3.8, 3.53], [1.9, 10.21, 6.22]]}}, "density": {"method": "The volume that VASP's r²SCAN+rVV10 gave after the learned potential's quench.", "known_error": "It was 4% from the measured density (root mean square) in 45 oxide glasses and dense films.", "g_per_cm3": 5.55}, "thermal_conductivity": {"method": "Calculated by the harmonic theory of Allen and Feldman, in r²SCAN+rVV10 without spin, by our plane-wave PAW DFT code. That relaxed the cell's atoms again at its volume, to 0.003 eV/Å, and found its force constants by perturbation theory, at 500 eV and Γ. They were interpolated to 4×4×4 wavevectors, with the long-ranged forces of the Born charges. A mode's diffusivity sums its couplings to the others by the heat flux, and we gave that sum's delta function a Gaussian's standard deviation of 1.1 meV, which is four spacings of the lower half of the modes. The modes have Bose–Einstein statistics, and the structure is frozen at every temperature. Anharmonicity, the long free paths of sound waves, any electrons' heat and a film's interfaces are left out.", "known_error": "It usually reads low, and it failed its check on films. For about 55 bulk oxide glasses at room temperature, it gave a median 0.8 of the measured value, and 0.65 to 1.1 for eight in ten. About a quarter of those were measured as diffusivities, which we multiplied by our own heat capacities. For 19 oxide and nitride films the median was 0.8 too, but that range was 0.5 to 1.6, and it predicted the changes between one laboratory's films no better than assuming none. In–Zn and In–Ga–Zn oxides read 0.45 to 0.75, and no oxide of Hf or Zr could be checked. Other temperatures are nearly unchecked, and the cold values can be much lower still, as Si₃N₄'s was at 100 K.", "at_300_k_w_per_m_k": 0.789, "along_x_y_and_z_at_300_k_w_per_m_k": [0.844, 0.724, 0.799], "by_temperature_w_per_m_k": {"100 K": 0.421, "150 K": 0.564, "200 K": 0.666, "250 K": 0.738, "300 K": 0.789, "400 K": 0.853, "500 K": 0.888, "600 K": 0.909}}, "dielectric_response": {"method": "Perturbation theory in r²SCAN+rVV10 by our DFT code, on a shifted 2×2×2 mesh, with the ions' part from the harmonic modes at Γ. One soft mode can dominate that part in a cell.", "known_error": "These weren't themselves checked against measurements. In 356 oxide cells both constants were a median 2% above those of a method in VASP, whose static constant erred by about 25% against measured oxides. That one was 1.6 to 1.8 times too high for five of nine films with much La or Zr, and only 0.4 to 0.6 of the four highest measured constants, those of Nb₂O₅, SrTa₂O₆, LaLuO₃ and a bismuth borate.", "electronic_dielectric_constant": 3.87, "static_dielectric_constant": 13.5, "mean_born_charges_e": {"Al": 2.84, "In": 3.21, "O": -2.12, "Zr": 4.85}}, "run_times": ["r²SCAN+rVV10 relaxation, perturbation theory with a field and Allen–Feldman sums in our DFT code (100 atoms): 574 s on 16 vCPUs (AMD EPYC)."]}